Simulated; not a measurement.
{"formula": "SnSb2Se5", "space_group": "P1", "property": "relaxed structure and formation energy", "method": {"name": "r²SCAN+rVV10", "program": "dft", "known_error": "On layered crystals in our tests, it missed measured formation enthalpies by 0.08 eV per atom and volumes by 1.9% on average. Its competing phases and elements may have used any of our builds. Put on one zero, their energies agreed within 0.13 meV per atom in nine of ten, but about one magnetic run in fifty ended in another state."}, "notes": ["The values with spin–orbit coupling rest on a further run, with no atom moved. All the others leave it out.", "The hull is built from a list of measured and predicted phases of these elements, in the same method. Most of those were relaxed by a learned potential and then loosely by DFT, which in a few left the potential's cell as it was.", "A label such as Sb1 counts that element's sites, in the structure's order.", "The formation energy is relative to grey Sn, rhombohedral Sb and trigonal Se.", "Our list of phases has no other structure of this formula, so none was compared.", "The gap in r²SCAN+rVV10 is typically 20 to 30% too narrow, by our tests."], "values": {"formation_energy_eV_per_atom": -0.24, "energy_above_hull_meV_per_atom": 107, "cohesive_energy_eV_per_atom": 3.06, "band_gap_eV": 1.53, "gap_is_direct": false, "least_direct_gap_eV": 1.71, "density_g_per_cm3": 4.73, "volume_Å3_per_atom": 33.22, "magnetic_order": "none", "formation_energy_with_spin_orbit_eV_per_atom": -0.235, "band_gap_with_spin_orbit_eV": 1.46, "least_direct_gap_with_spin_orbit_eV": 1.67, "dimensions_of_bonding": 2, "is_polar": true, "nearest_neighbours_Å": {"Sn–Se": 2.54, "Sb–Se": 2.56}, "neighbours": {"Sn": "4 Se at 2.54 to 2.57 Å [SnSe₄ tetrahedron, angles 100 to 116°]", "Sb1": "5 Se (3 at 2.61 to 2.65 and 2 at 3.25 to 3.40 Å) [SbSe₃ trigonal pyramid]", "Sb2": "3 Se (1 at 2.56, 1 at 2.59 and 1 at 2.60 Å) [SbSe₃ trigonal pyramid]", "Se1": "2 Sb at 2.56 and 2.63 Å (85° apart)", "Se2 and Se4": "1 Sn at 2.54 to 2.55 Å and 2 Sb (1 at 2.59 to 2.60 and 1 at 3.25 to 3.40 Å)", "Se3 and Se5": "1 Sn at 2.56 to 2.57 Å and 1 Sb at 2.61 to 2.65 Å (Sn–Se–Sb 91 to 103°)"}, "shortest_distances_of_other_pairs_Å": {"Sb–Sb": 3.53, "Sn–Sb": 3.65}, "lowest_mixture_of_other_formulas": [{"formula": "Sb2Se3", "space_group": "Pnma", "share_of_atoms": 0.625, "formation_energy_eV_per_atom": -0.289, "structure_is_from": "the Materials Project"}, {"formula": "SnSe2", "space_group": "P-3m1", "share_of_atoms": 0.375, "formation_energy_eV_per_atom": -0.443, "structure_is_from": "the Materials Project"}], "energy_above_that_mixture_meV_per_atom": 107}, "structure": {"cell": {"a": 6.834, "b": 6.534, "c": 7.131, "alpha": 118.77, "beta": 90.09, "gamma": 105.48}, "sites": [["Sn", "1a", 0, 0, 0], ["Sb", "1a", 0.1141, 0.8046, 0.3831], ["Sb", "1a", 0.4956, 0.9847, 0.8125], ["Se", "1a", 0.3415, 0.2327, 0.6982], ["Se", "1a", 0.3703, 0.1663, 0.1869], ["Se", "1a", 0.8129, 0.9282, 0.2848], ["Se", "1a", 0.8602, 0.2983, 0.9513], ["Se", "1a", 0.9429, 0.621, 0.6249]], "relaxed_in": "r²SCAN+rVV10", "before_relaxation": {"source": "a calculated one from the Alexandria database", "space_group": "P1", "cell": {"a": 7.069, "b": 7.239, "c": 7.26, "alpha": 118.38, "beta": 92.97, "gamma": 104.78}, "sites": [["Sn", "1a", 0, 0, 0], ["Sb", "1a", 0.1082, 0.8009, 0.3841], ["Sb", "1a", 0.4898, 0.9929, 0.8375], ["Se", "1a", 0.3223, 0.1989, 0.7035], ["Se", "1a", 0.3652, 0.1487, 0.2004], ["Se", "1a", 0.8141, 0.8977, 0.2546], ["Se", "1a", 0.8505, 0.2827, 0.9792], ["Se", "1a", 0.931, 0.6534, 0.6245]]}}, "notes_on_the_results": {"notes": ["DFT reaches this structure both by itself and after a learned potential has taken the relaxation's first steps. No distortion of lower symmetry was looked for, except any that an order of spins or orbitals brings, so the crystal may be unstable against one.", "Through its 4 Se, Sn shares an edge with 1 Sb, and corners with 4 Sb. Through its 5 Se, Sb1 shares an edge with 1 Sn, and corners with 2 Sn and 3 Sb (Sb–Se–Sb 85 to 139°). Through its 3 Se, Sb2 shares corners with 2 Sn and 3 Sb (Sb–Se–Sb 85 to 139°).", "The strongest bonds, judged by their lengths, form layers, and the shortest contact between those is Sb–Se at 3.25 Å.", "No moments survive from a start with parallel spins.", "The band gap is indirect, from Γ to a point near k = (0.43, −0.65, 0.27). The least direct gap lies at Γ. Here k is in the reciprocal axes of the conventional cell."]}, "run_times": {"relaxation_and_ground_state": ["The learned potential PET-MAD, first guess at the structure, which DFT may not use (8 atoms): 13 s on 4 vCPUs (AMD EPYC).", "r²SCAN+rVV10 single point, 3 runs (8 atoms): from 11 s (3×3×3 k-mesh) to 31 s (36 k-points, spin-polarised) on 4 vCPUs (AMD EPYC), summing to 72 s.", "r²SCAN+rVV10 relaxation, 5 runs (8 atoms): from 7 s (3×3×3 k-mesh, 2 steps) to 44 s (180 k-points, 7 steps) on 16 vCPUs (AMD EPYC), summing to 94 s.", "r²SCAN+rVV10 single point with band energies, 3 runs (8 atoms, 48 k-points): from 9 s (bands at 45 k-points) to 14 s (bands at 155 k-points) on 16 vCPUs (AMD EPYC), summing to 36 s.", "r²SCAN+rVV10+SOC single point with band energies (8 atoms, 3×3×3 k-mesh, bands at 13 k-points): 15 s on 16 vCPUs (AMD EPYC).", "Together these used 44 vCPU-minutes."]}}